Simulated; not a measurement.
{"formula": "BaHo2CuO5", "space_group": "Pnma", "property": "a calculation that gave no result", "of": "the electronic and static permittivities, Born charges and optical vibrations at Γ", "method": {"name": "the dielectric response, starting from the crystal as relaxed in HSE06+D3", "program": "Our DFT code and perhaps", "in_general": "Perturbation theory gives the electronic permittivity and, except in most magnets, the Born charges. Where it can't take the ground state's functional, another stands in. Harmonic vibrations give the ions' part. Against measurements, r²SCAN's electronic permittivity was typically 5% off (HSE06's 2%), at worst 31% high or 66% low, and the top frequency 3%. Across 120 crystals, r²SCAN's static permittivity was typically 4% off below 20, and 21% above. Our DFT code gives the electrons' response and force constants. A repeat uses VASP. Our own scripts take slopes where runs give only forces or Berry phases, impose symmetry and sum rules, find the modes, and apply Gonze and Lee's formulas.", "caveats": ["Our PAW files hold the 4f electrons of Ho in the core, as those of a trivalent ion, so its 4f moments and levels are left out unless a method treats that shell by name."]}, "notes": ["Its times may leave out other runs that it had begun."], "structure": {"cell": {"a": 11.98, "b": 5.578, "c": 7.018}, "sites": [["Ba", "4c", 0.0952, 0.25, 0.0706], ["Ho", "4c", 0.2113, 0.25, 0.6174], ["Ho", "4c", 0.4259, 0.25, 0.8974], ["Cu", "4c", 0.3398, 0.25, 0.287], ["O", "4c", 0.3998, 0.25, 0.5811], ["O", "8d", 0.0669, 0.5065, 0.6659], ["O", "8d", 0.227, 0.0038, 0.3574]], "relaxed_in": "HSE06+D3", "starting_structure": "a measured one from the Crystallography Open Database"}, "notes_on_the_results": {"notes": ["It was stopped before it finished."]}, "run_times": {"this_calculation": ["Our DFT code, HSE06 single point (72 atoms, 6 k-points, spin-polarised): 2.4 h on 16 vCPUs (AMD EPYC).", "Our DFT code, HSE06 DFPT permittivity and Born charges with their ground state, unfinished (72 atoms, 6 k-points, spin-polarised): 10 h on 32 vCPUs (Intel Xeon).", "Together these used 358 vCPU-hours."]}}